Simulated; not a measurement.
{"formula": "YSc(BO3)2", "space_group": "R-3", "property": "infrared spectrum", "method": {"name": "r²SCAN, from the harmonic vibrations at Γ and the Born charges", "program": "dft", "known_error": "In our tests of r²SCAN on 200 measured infrared and Raman lines of 41 crystals, half of the frequencies were within 1.6% and nine in ten within 7%, soft ones worst, but no intensity was compared with a measurement."}, "notes": ["By symmetry, the optical modes are 4Ag + 4Eg, seen in Raman spectra alone; and 5Au + 5Eu, seen in infrared spectra alone.", "Only a few kinds of bond are examined in naming a mode's motion, so it may also stretch others.", "The lines are at their harmonic, transverse frequencies. Stability away from Γ wasn't calculated. Intensities are areas, averaged over directions and for a mole of the formula as it's written. A relative one has the largest as 100, and is null where symmetry forbids the line. Brackets give the direction of the field that is absorbed. Only the main shares of the kinetic energy are given.", "The remaining notes are on the crystal's structure and ground state.", "The gap in r²SCAN is typically 20 to 30% too narrow, by our tests."], "values": {"infrared_active_lines": 10, "strongest_line_cm-1": 1217, "its_intensity_km_per_mol": 5725, "total_intensity_km_per_mol": 10154, "highest_polar_longitudinal_frequency_cm-1": 1380, "lines": [{"frequency_cm-1": 135, "symmetry": "Eu (⊥ c)", "relative_intensity": 5, "raman_active": false, "kinetic_energy": "O 53%, Y 37%"}, {"frequency_cm-1": 175, "symmetry": "Au (∥ c)", "relative_intensity": 5, "raman_active": false, "kinetic_energy": "O 65%, Y 30%"}, {"frequency_cm-1": 222, "symmetry": "Eg", "relative_intensity": null, "raman_active": true, "kinetic_energy": "O 88%", "motion": "shifts BO₃ groups"}, {"frequency_cm-1": 243, "symmetry": "Eu (⊥ c)", "relative_intensity": 2, "raman_active": false, "kinetic_energy": "O 41%, Sc 34%, Y 24%"}, {"frequency_cm-1": 276, "symmetry": "Ag", "relative_intensity": null, "raman_active": true, "kinetic_energy": "O 88%"}, {"frequency_cm-1": 312, "symmetry": "Au (∥ c)", "relative_intensity": 3, "raman_active": false, "kinetic_energy": "O 51%, Y 33%"}, {"frequency_cm-1": 331, "symmetry": "Eu (⊥ c)", "relative_intensity": 37, "raman_active": false, "kinetic_energy": "O 53%, Sc 39%", "motion": "stretches Sc–O"}, {"frequency_cm-1": 356, "symmetry": "Au (∥ c)", "relative_intensity": 10, "raman_active": false, "kinetic_energy": "Sc 67%, O 26%", "motion": "stretches Sc–O"}, {"frequency_cm-1": 379, "symmetry": "Eg", "relative_intensity": null, "raman_active": true, "kinetic_energy": "O 95%", "motion": "turns BO₃ groups"}, {"frequency_cm-1": 460, "symmetry": "Ag", "relative_intensity": null, "raman_active": true, "kinetic_energy": "O 76%, B 24%"}, {"frequency_cm-1": 622, "symmetry": "Eu (⊥ c)", "relative_intensity": 3, "raman_active": false, "kinetic_energy": "O 90%", "motion": "bends BO₃ groups"}, {"frequency_cm-1": 630, "symmetry": "Eg", "relative_intensity": null, "raman_active": true, "kinetic_energy": "O 92%", "motion": "bends BO₃ groups"}, {"frequency_cm-1": 720, "symmetry": "Au (∥ c)", "relative_intensity": 10, "raman_active": false, "kinetic_energy": "B 79%, O 21%", "motion": "bends BO₃ groups"}, {"frequency_cm-1": 751, "symmetry": "Ag", "relative_intensity": null, "raman_active": true, "kinetic_energy": "B 64%, O 36%", "motion": "bends BO₃ groups"}, {"frequency_cm-1": 937, "symmetry": "Au (∥ c)", "relative_intensity": 0, "raman_active": false, "kinetic_energy": "O 99%", "motion": "stretches B–O symmetrically"}, {"frequency_cm-1": 941, "symmetry": "Ag", "relative_intensity": null, "raman_active": true, "kinetic_energy": "O 100%", "motion": "stretches B–O symmetrically"}, {"frequency_cm-1": 1217, "symmetry": "Eu (⊥ c)", "relative_intensity": 100, "raman_active": false, "kinetic_energy": "B 75%, O 24%", "motion": "stretches B–O antisymmetrically"}, {"frequency_cm-1": 1241, "symmetry": "Eg", "relative_intensity": null, "raman_active": true, "kinetic_energy": "B 75%, O 25%", "motion": "stretches B–O antisymmetrically"}]}, "structure": {"cell": {"a": 4.869, "c": 15.94}, "sites": [["Y", "3a", 0, 0, 0], ["Sc", "3b", 0, 0, 0.5], ["B", "6c", 0, 0, 0.245], ["O", "18f", 0.0194, 0.292, 0.2463]], "relaxed_in": "r²SCAN", "starting_structure": "a calculated one from the Materials Project"}, "ground_state": {"method": "r²SCAN", "program": "dft", "energy_above_hull_meV_per_atom": 11, "magnetic_order": "none"}, "notes_on_the_results": {"notes": ["The Born charges, as means over directions and each element's atoms, are 4.00 for Y, 3.93 for Sc, 2.26 for B and −2.08 for O. A line's dipole needn't follow from the mean Born charges, since their principal values run from 0.75 to 3.01 for B and from −2.78 to −1.15 for O."]}, "run_times": {"this_property": ["r²SCAN DFPT Γ-point phonons, permittivity and Born charges with their ground state (10 atoms, 98 k-points, further k-points of its own for the field's response): 10 s on 16 vCPUs (AMD EPYC)."]}}